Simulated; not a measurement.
{"material": "amorphous In₅₂Zn₄₈ oxide", "family": "amorphous oxide semiconductors", "design": {"base": "Zn", "second": "In", "second_percent": 52, "third": null, "third_percent": 0, "fourth": null, "fourth_percent": 0}, "nominal_atomic_percent": {"In": 23.01, "O": 55.75, "Zn": 21.24}, "method": "One cell of this glass, which learned potentials quenched from the melt and DFT then relaxed. One cell's values scatter about the glass's. Springs kept the hot anions from pairing. So fast a quench leaves more disorder than a real glass has, and the composition may really crystallise or unmix. VASP then calculated the cells in r²SCAN+rVV10 at one k-point, without spin. A learned potential proposes how the ions follow a strain or a field, and directions in which it slides are pinned. That can leave one cell's modulus a fifth too high. The moduli are Voigt's averages, an upper bound. Neighbours are counted within 1.32 times the cation's usual distance to its three nearest anions, and their means are over the cations. The mean bond length averages each kind of bond's median. The formation energy is from the elements' crystals and molecules, with no correction. The electrons' responses are plain r²SCAN's. The spectrum is of independent electrons on a finer mesh, with the empty bands raised by HSE06's shift. Tauc's line is fitted where α is 30,000 to 200,000 per cm, and no gap is given where it ends well below the cells' lowest transitions. The index is at 633 nm, from ε∞ in a finite field, with that spectrum's dispersion.", "check_against_measurements": {"summary": "Against measurements on dense films and bulk glasses of oxides and oxynitrides, this method's mean error, and its root-mean-square error in a change, were: density 1% low and 5% (45 cases); Young's modulus 18% low and 21% (29 cases); index 1% high and 3% (34 cases); dielectric constant κ 3% low and 37% (76 cases); Tauc gap 13% low and 23% (31 cases, and 1 with no value). Over amorphous materials of all sorts, they were 1% high and 2% for 50 bond lengths, and 1% high and 13% for 53 coordination numbers. No formation energy or thermal conductivity was compared.", "properties": {"density": {"bar": "met", "least_change_taken_as_resolved": "12%"}, "Young's modulus": {"bar": "missed, with an error in a change of 21% (23% among films), against a bar of 11% and 64% for predicting no change", "least_change_taken_as_resolved": "26%"}, "refractive index": {"bar": "missed, with an error in a change of 4.1% among films, against a bar of 3.5% and 19% for predicting no change", "least_change_taken_as_resolved": "7%"}, "dielectric constant κ": {"bar": "missed, with an error in a change of 37% (45% among films), against a bar of 15% and 90% for predicting no change", "least_change_taken_as_resolved": "57%"}, "mean bond length": {"bar": "missed, with an error in a change of 2.7% among films, against a bar of 2% and 22% for predicting no change", "least_change_taken_as_resolved": "4%"}, "mean coordination number": {"bar": "missed, with an error in a change of 13% (15% among films), against a bar of 10% and 69% for predicting no change", "least_change_taken_as_resolved": "17%"}}}, "atoms_in_the_cell": {"In": 24, "O": 58, "Zn": 22}, "density_g_per_cm3": 6.52, "mean_coordination": 4.935, "mean_bond_length_angstrom": 2.097, "formation_energy_ev_per_atom": -1.683, "failures": ["It gave no elastic constants. They came out unstable, which this method's noise can cause."], "structure_from_the_learned_potential": {"cubic_cell_side_angstrom": 10.953, "positions_angstrom": {"In": [[3.226, 6.412, 4.733], [6.835, 1.011, 0.251], [8.725, 10.592, 5.524], [6.755, 9.373, 2.245], [0.6, 9.189, 5.057], [6.139, 4.083, 4.024], [5.979, 10.404, 8.363], [0.562, 3.976, 10.914], [3.71, 2.539, 9.973], [3.374, 3.23, 5.062], [3.072, 0.389, 7.132], [10.562, 4.766, 3.508], [9.023, 4.691, 6.351], [1.338, 3.267, 7.914], [8.049, 7.972, 7.338], [4.02, 9.995, 0.223], [4.438, 5.265, 7.555], [8.624, 7.347, 4.003], [2.657, 6.38, 10.325], [4.1, 1.54, 2.304], [9.045, 1.746, 8.703], [2.87, 8.158, 7.519], [5.654, 0.422, 5.144], [7.964, 4.611, 9.498]], "O": [[0.135, 0.404, 1.405], [2.264, 4.37, 9.52], [4.259, 4.898, 3.722], [8.61, 6.072, 7.997], [1.523, 9.894, 6.894], [10.552, 3.478, 1.836], [1.103, 6.064, 0.767], [5.625, 0.157, 1.723], [5.321, 8.429, 0.626], [6.952, 4.175, 2.018], [8.135, 10.214, 0.897], [8.513, 9.426, 3.643], [8.383, 1.535, 2.567], [10.735, 10.483, 9.618], [5.592, 9.518, 4.022], [10.636, 0.05, 4.457], [0.585, 8.612, 3.036], [2.64, 4.869, 6.364], [7.36, 7.033, 5.604], [3.038, 10.688, 2.049], [8.0, 2.711, 10.584], [9.834, 5.138, 10.357], [9.773, 8.976, 6.525], [3.963, 9.7, 8.291], [1.971, 2.133, 6.206], [1.929, 2.326, 0.427], [8.061, 4.319, 4.549], [7.523, 1.302, 5.395], [5.277, 3.978, 6.085], [2.357, 1.493, 8.79], [3.562, 10.868, 5.111], [6.715, 7.242, 2.679], [3.387, 7.765, 3.107], [9.395, 6.253, 2.335], [10.325, 3.21, 4.953], [2.47, 2.745, 3.108], [5.184, 1.089, 7.151], [10.906, 4.796, 7.479], [4.448, 7.166, 6.29], [1.349, 7.284, 8.789], [4.224, 6.808, 8.999], [3.93, 5.59, 0.976], [2.238, 8.791, 0.204], [10.107, 6.16, 5.081], [1.732, 7.53, 5.76], [7.758, 0.255, 9.286], [6.874, 9.705, 6.506], [9.897, 7.938, 10.15], [5.046, 2.204, 4.056], [5.153, 3.771, 8.912], [5.011, 0.509, 10.049], [9.948, 0.918, 6.996], [7.079, 8.602, 9.083], [4.867, 2.688, 0.739], [10.824, 2.565, 9.397], [7.98, 3.356, 7.765], [1.598, 5.488, 3.499], [6.761, 5.801, 10.704]], "Zn": [[5.86, 8.224, 5.414], [0.811, 1.017, 10.335], [0.803, 5.935, 6.217], [9.445, 10.862, 2.367], [8.617, 2.407, 4.247], [0.233, 1.572, 5.497], [10.797, 10.277, 7.737], [1.576, 7.133, 2.369], [5.862, 7.409, 9.982], [7.602, 5.944, 1.561], [5.541, 4.451, 0.578], [3.635, 9.628, 3.65], [8.717, 9.535, 10.141], [10.146, 6.713, 0.631], [8.602, 3.084, 1.48], [2.894, 4.526, 2.283], [6.107, 2.766, 7.402], [4.824, 7.063, 1.988], [10.462, 6.33, 8.831], [1.274, 9.866, 1.742], [0.94, 1.953, 2.179], [0.704, 8.806, 9.983]]}}, "structure_relaxed_by_dft": {"cubic_cell_side_angstrom": 10.927, "positions_angstrom": {"In": [[3.214, 6.393, 4.723], [6.909, 0.991, 0.325], [8.704, 10.582, 5.515], [6.715, 9.372, 2.241], [0.602, 9.146, 5.046], [6.128, 4.064, 4.01], [5.981, 10.416, 8.363], [0.546, 3.964, 10.887], [3.71, 2.558, 9.973], [3.357, 3.223, 5.051], [3.058, 0.396, 7.112], [10.555, 4.772, 3.507], [9.003, 4.658, 6.325], [1.344, 3.267, 7.896], [8.03, 7.952, 7.316], [3.907, 9.917, 10.877], [4.43, 5.249, 7.56], [8.595, 7.33, 3.997], [2.626, 6.38, 10.306], [4.094, 1.499, 2.306], [9.044, 1.747, 8.691], [2.867, 8.142, 7.529], [5.637, 0.415, 5.088], [7.887, 4.588, 9.454]], "O": [[0.155, 0.364, 1.388], [2.289, 4.359, 9.492], [4.261, 4.896, 3.712], [8.548, 6.041, 7.966], [1.548, 9.856, 6.901], [10.536, 3.479, 1.844], [1.065, 6.019, 0.753], [5.778, 0.313, 1.908], [5.283, 8.49, 0.618], [6.936, 4.157, 2.002], [8.135, 10.144, 0.896], [8.483, 9.412, 3.653], [8.431, 1.537, 2.507], [10.708, 10.456, 9.595], [5.553, 9.477, 4.013], [10.633, 0.037, 4.443], [0.573, 8.579, 3.021], [2.633, 4.847, 6.377], [7.329, 7.005, 5.591], [3.108, 10.608, 1.903], [7.983, 2.704, 10.549], [9.765, 5.093, 10.334], [9.757, 8.95, 6.508], [3.92, 9.686, 8.473], [1.97, 2.121, 6.209], [1.902, 2.333, 0.438], [8.052, 4.326, 4.514], [7.496, 1.317, 5.346], [5.276, 3.989, 6.089], [2.384, 1.475, 8.792], [3.522, 10.832, 5.077], [6.692, 7.238, 2.663], [3.352, 7.74, 3.097], [9.377, 6.246, 2.336], [10.308, 3.215, 4.944], [2.451, 2.701, 3.13], [5.151, 1.064, 7.121], [10.86, 4.767, 7.466], [4.422, 7.166, 6.294], [1.321, 7.233, 8.734], [4.202, 6.806, 8.98], [3.9, 5.625, 0.966], [2.194, 8.671, 0.161], [10.088, 6.167, 5.08], [1.739, 7.516, 5.749], [7.762, 0.253, 9.268], [6.85, 9.697, 6.495], [9.831, 7.894, 10.095], [5.014, 2.21, 4.078], [5.205, 3.772, 8.918], [5.059, 0.573, 10.096], [9.92, 0.916, 6.968], [7.042, 8.597, 9.045], [4.701, 2.805, 0.826], [10.824, 2.551, 9.364], [7.967, 3.325, 7.727], [1.622, 5.444, 3.486], [6.744, 5.813, 10.682]], "Zn": [[5.831, 8.198, 5.405], [0.83, 1.0, 10.321], [0.798, 5.938, 6.238], [9.451, 10.796, 2.375], [8.612, 2.407, 4.191], [0.244, 1.573, 5.468], [10.779, 10.257, 7.713], [1.559, 7.085, 2.354], [5.842, 7.415, 9.977], [7.588, 5.93, 1.559], [5.52, 4.478, 0.574], [3.615, 9.601, 3.591], [8.691, 9.509, 10.096], [10.095, 6.685, 0.616], [8.608, 3.127, 1.458], [2.928, 4.461, 2.251], [6.104, 2.742, 7.362], [4.804, 7.081, 1.971], [10.402, 6.283, 8.806], [1.312, 9.815, 1.731], [0.917, 1.933, 2.187], [0.66, 8.752, 9.918]]}}, "run_times": ["melt and quench on the learned potential PET-MAD-S 1.6, 6 runs (97 to 104 atoms): 8,099 to 9,887 s each on 4 vCPUs (AMD EPYC).", "r²SCAN+rVV10 relaxation in VASP, 6 runs (97 to 104 atoms): 740 to 19,221 s each on 16 vCPUs (AMD EPYC, Intel Xeon).", "r²SCAN response to a field in VASP, 4 runs (97 to 104 atoms): 2,569 to 4,604 s each on 16 vCPUs (AMD EPYC, Intel Xeon).", "r²SCAN+rVV10 force constants in VASP, 4 runs (97 to 104 atoms): 1,360 to 2,734 s each on 16 vCPUs (AMD EPYC, Intel Xeon).", "r²SCAN+rVV10 elastic constants in VASP, 5 runs (97 to 104 atoms): 2,463 to 2,932 s each on 16 vCPUs (AMD EPYC, Intel Xeon).", "HSE06 levels in VASP, 4 runs (97 to 104 atoms): 272 to 433 s each on 16 vCPUs (AMD EPYC, Intel Xeon).", "r²SCAN optical spectrum in VASP, 4 runs (97 to 104 atoms): 1,494 to 2,306 s each on 16 vCPUs (AMD EPYC).", "r²SCAN+rVV10 elastic constants in VASP, with no result: 2,871 s on 16 vCPUs (AMD EPYC)."]}